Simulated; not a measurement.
{"formula": "CaNiSi", "space_group": "P2_13", "property": "relaxed structure and formation energy", "method": {"name": "r²SCAN", "program": "dft", "known_error": "On alloys and other crystals with few anions or none in our tests, it missed measured formation enthalpies by 0.05 eV per atom and volumes by 1.5% on average. Its competing phases and elements may have used any of our builds. Put on one zero, their energies agreed within 0.13 meV per atom in nine of ten, but about one magnetic run in fifty ended in another state."}, "notes": ["A learned potential took the relaxation's first steps, and DFT finished it. No distortion of lower symmetry was looked for, except any that an order of spins or orbitals brings, so the crystal may be unstable against one.", "The hull is built from a list of measured and predicted phases of these elements, in the same method. Most of those were relaxed by a learned potential and then loosely by DFT, which in a few left the potential's cell as it was.", "In our tests the cohesive energies of 22 transition metals missed by 0.4 eV per atom on average, and a compound carries its elements' errors in proportion.", "The states at the Fermi level are averaged over about 0.1 eV.", "The formation energy is relative to fcc Ca, ferromagnetic fcc Ni and diamond Si."], "structure": {"cell": {"a": 6.099}, "sites": [["Ca", "4a", 0.114, 0.114, 0.114], ["Ni", "4a", 0.8371, 0.8371, 0.8371], ["Si", "4a", 0.4093, 0.4093, 0.4093]], "relaxed_in": "r²SCAN", "before_relaxation": {"source": "a calculated one from the Alexandria database", "space_group": "P2_13", "cell": {"a": 6.137}, "sites": [["Ca", "4a", 0.1154, 0.1154, 0.1154], ["Ni", "4a", 0.8366, 0.8366, 0.8366], ["Si", "4a", 0.4111, 0.4111, 0.4111]]}}, "values": {"formation_energy_eV_per_atom": -0.582, "energy_above_hull_meV_per_atom": 13, "cohesive_energy_eV_per_atom": 4.38, "band_gap_eV": 0.0, "states_at_fermi_level_per_eV_per_atom": 0.2, "unenhanced_sommerfeld_coefficient_mJ_per_K2_per_mol_of_atoms": 0.48, "density_g_per_cm3": 3.71, "volume_Å3_per_atom": 18.91, "magnetic_order": "none", "dimensions_of_bonding": 3, "is_polar": false, "nearest_neighbours_Å": {"Ni–Si": 2.2, "Ca–Ni": 2.93}, "neighbours": {"Ca": "4 Ni (1 at 2.93 and 3 at 3.08 Å), 7 Si (1 at 3.12, 3 at 3.17 and 3 at 3.43 Å) and 6 Ca at 3.74 Å [3 more Ni at 3.63 Å]", "Ni": "3 Si at 2.20 Å and 4 Ca (1 at 2.93 and 3 at 3.08 Å)", "Si": "3 Ni at 2.20 Å and 4 Ca (1 at 3.12 and 3 at 3.17 Å) [3 more Ca at 3.43 Å]"}, "shortest_distances_of_other_pairs_Å": {"Si–Si": 3.78, "Ni–Ni": 3.79}, "lowest_mixture_of_other_formulas": [{"formula": "CaNi3Si2", "space_group": "Imma", "share_of_atoms": 0.667, "formation_energy_eV_per_atom": -0.614, "structure_is_from": "our own calculations"}, {"formula": "Ca2Si", "space_group": "Pnma", "share_of_atoms": 0.333, "formation_energy_eV_per_atom": -0.544, "structure_is_from": "the Materials Project"}], "energy_above_that_mixture_meV_per_atom": 8}, "notes_on_the_results": {"notes": ["The crystal lies 13 meV per atom above another structure of this formula, one built by analogy with a form of CaPdSi, in space group P2_1/c. That structure has a formation energy of −0.596 eV per atom and 18.5 Å³ per atom, and is listed with 12 atoms in its primitive cell. On its own mesh of k-points, that structure's gap is zero in r²SCAN.", "The relaxed crystal is itself among the listed phases, one built by analogy with a form of CaPtSi.", "No lower state came from starting with parallel spins.", "Its electrons could fill whole bands, but these overlap the next by at least 1.06 eV."]}, "run_times": {"relaxation_and_ground_state": ["The learned potential PET-OMat, first guess at the structure, which DFT may not use (12 atoms): 7 s on 4 vCPUs (Intel Xeon).", "r²SCAN single point, 5 runs (12 atoms): from 11 s (128 k-points, light settings) to 21 s (432 k-points) on 4 vCPUs (Intel Xeon), summing to 87 s.", "r²SCAN relaxation (12 atoms, 250 k-points, 4 steps): 12 s on 16 vCPUs (AMD EPYC).", "r²SCAN single point with band energies (12 atoms, 250 k-points, bands at 69 k-points): 10 s on 16 vCPUs (AMD EPYC).", "Together these used 12 vCPU-minutes."]}}